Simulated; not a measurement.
{"formula": "TiNi2P2", "space_group": "P-3m1", "property": "electric field gradients and quadrupole couplings", "method": {"name": "r²SCAN", "program": "our DFT code", "known_error": "In our tests on 74 crystals, none a known magnet or with a U, 83 quadrupole couplings lay typically 10% from the measured ones, but small ones can be far off, and in four salts with nearly degenerate d orbitals Fe's Mössbauer splittings were mostly 1.6 to 3 times too large."}, "notes": ["The gradients are for atoms at rest. Vzz is the tensor's principal value of largest size. A coupling is the size of eQVzz/h, for the isotope's tabulated quadrupole moment Q (Stone, IAEA, INDC(NDS)-0833, 2021).", "The gradient at Ni is less sure than the known error says. In our repeats of gradients over 0.3 × 10²¹ V/m² that passed our other checks, our DFT code's and VASP's sizes differed by over a quarter at 17 of 48 sites of Ni and 12 of 44 of Ir, against 4% of all others.", "The gradients are those of the magnetic state, whose order, uneven filling of the orbitals or slight distortion can give a site a gradient or an asymmetry that the structure's symmetry forbids. Where it makes a site's atoms differ, the largest is given. An NQR line leaves out the hyperfine field of that order, which would split it."], "caution": "Some of these results are doubtful; see the notes after them.", "values": {"sites": {"Ti": {"Vzz_1e21_V_per_m2": -0.29, "asymmetry": 0.0, "Vzz_axis": "along c", "isotope": "49Ti", "quadrupole_coupling_size_MHz": 1.73, "highest_NQR_line_MHz": 0.371}, "Ni": {"Vzz_1e21_V_per_m2": 2.79, "asymmetry": 0.0, "isotope": "61Ni", "quadrupole_coupling_size_MHz": 10.9, "highest_NQR_line_MHz": 5.46}, "P": {"Vzz_1e21_V_per_m2": 0.8, "asymmetry": 0.0}}}, "structure": {"cell": {"a": 3.631, "c": 5.796}, "sites": [["Ti", "1a", 0, 0, 0], ["Ni", "2d", "1/3", "2/3", 0.3596], ["P", "2d", "1/3", "2/3", 0.747]], "relaxed_in": "r²SCAN", "starting_structure": "a calculated one from the Alexandria database"}, "ground_state": {"method": "r²SCAN", "program": "our DFT code", "energy_above_hull_meV_per_atom": 15, "magnetic_order": "antiferromagnetic"}, "notes_on_the_results": {"notes": ["At Ni and P, a coarser mesh of k-points may change the gradient by up to a quarter, or by 0.04 × 10²¹ V/m² where it is small.", "The remaining notes are on the crystal's structure and ground state.", "DFT often gives a metal weak moments that the real one lacks, so this one's may not be real."]}, "run_times": {"this_property": ["Our DFT code, r²SCAN single point with electric field gradients, 2 runs (10 atoms, spin-polarised): 26 s (1,800 k-points) and 42 s (3,549 k-points) on 16 vCPUs (AMD EPYC)."]}}